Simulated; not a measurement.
{"formula": "C16H18Br2Sn", "space_group": "P2_1", "property": "Mössbauer parameters", "of": {"nucleus": "119Sn"}, "method": {"name": "r²SCAN+rVV10", "program": "dft", "known_error": "In our tests its isomer shifts missed 27 measured ones by 0.12 mm/s on average, and its splittings were typically a quarter off, and too large for tin(II)."}, "notes": ["The parameters are for atoms at rest. Velocities are for the γ ray of 23.87 keV. The splitting has the sign of eQVzz, for the excited level's tabulated quadrupole moment Q of −132 mb (Stone, IAEA, INDC(NDS)-0833, 2021).", "The isomer shift is against CaSnO₃ or SnO₂, from the density at the nucleus by a straight line that is fitted to the measured shifts of 27 sites. How well it ranks similar crystals hasn't been tested.", "Spin–orbit coupling is left out, which can move the gradients at and beside Sn. In our tests it moved some heavy elements' by next to nothing, and Bi's in Bi₂Se₃ by over half.", "The remaining notes are on the crystal's structure and ground state.", "In a crystal of molecules, the gap in r²SCAN+rVV10 was typically 35 to 45% narrower than by G₀W₀ in our tests."], "values": {"sites": {"Sn": {"isomer_shift_mm_per_s": 1.58, "quadrupole_splitting_mm_per_s": 3.18, "Vzz_1e21_V_per_m2": -37.3, "asymmetry": 0.42, "Vzz_axis": "at 27° to its shortest bond (to C)"}}}, "structure": {"cell": {"a": 9.305, "b": 9.309, "c": 9.43, "beta": 92.46}, "sites": [["Sn", "2a", 0.2309, -0.001, 0.147], ["C", "2a", 0.1143, 0.372, 0.4188], ["C", "2a", 0.1273, 0.1856, 0.2297], ["C", "2a", 0.1357, 0.1158, 0.4853], ["C", "2a", 0.1836, 0.2285, 0.3796], ["C", "2a", 0.2502, 0.4172, 0.8861], ["C", "2a", 0.3137, 0.5377, 0.9495], ["C", "2a", 0.3334, 0.321, 0.812], ["C", "2a", 0.3467, 0.2447, 0.3783], ["C", "2a", 0.3538, 0.7709, 0.6411], ["C", "2a", 0.4061, 0.3493, 0.2914], ["C", "2a", 0.411, 0.6671, 0.5542], ["C", "2a", 0.4406, 0.1542, 0.4553], ["C", "2a", 0.4461, 0.8622, 0.7184], ["C", "2a", 0.4556, 0.9633, 0.1325], ["C", "2a", 0.4609, 0.5609, 0.9403], ["C", "2a", 0.4804, 0.3438, 0.802], ["H", "2a", -0.0025, 0.3606, 0.4179], ["H", "2a", 0.0118, 0.1629, 0.2257], ["H", "2a", 0.0187, 0.1074, 0.478], ["H", "2a", 0.1396, 0.4577, 0.345], ["H", "2a", 0.1467, 0.2692, 0.1513], ["H", "2a", 0.1359, 0.3976, 0.8942], ["H", "2a", 0.1511, 0.4041, 0.5259], ["H", "2a", 0.1666, 0.1456, 0.5942], ["H", "2a", 0.1794, 0.0092, 0.4651], ["H", "2a", 0.2384, 0.7804, 0.6502], ["H", "2a", 0.2489, 0.6136, 0.0064], ["H", "2a", 0.284, 0.2267, 0.7634], ["H", "2a", 0.3364, 0.4211, 0.2292], ["H", "2a", 0.3408, 0.5948, 0.4935], ["H", "2a", 0.3994, 0.0712, 0.5232], ["H", "2a", 0.4027, 0.9427, 0.7878], ["H", "2a", 0.456, 0.7681, 0.2564], ["H", "2a", 0.4911, 0.1557, 0.0102], ["Br", "2a", 0.1152, 0.9815, 0.9004], ["Br", "2a", 0.1369, 0.7748, 0.2604]], "relaxed_in": "r²SCAN+rVV10", "starting_structure": "a measured one from the Crystallography Open Database"}, "ground_state": {"method": "r²SCAN+rVV10", "program": "dft", "energy_above_hull_meV_per_atom": 138, "magnetic_order": "none"}, "notes_on_the_results": {"notes": ["By Löwdin's projections, Sn's valence shell holds 1.17 s and 1.78 p electrons, of which the p orbital along the axis of Vzz holds 0.71 electrons, and the two across it 0.53 each on average. These counts move charge from anions to cations, so they compare only between sites with like neighbours, and to about 0.03 electron. In our tests an imbalance of under 0.2 electron followed the gradient poorly. In a few test crystals an s electron was worth about +3.6 mm/s of shift, and a p electron −0.4."]}, "run_times": {"this_property": ["r²SCAN+rVV10 single point with electric field gradients (74 atoms, 54 k-points): 22 s on 16 vCPUs (AMD EPYC).", "r²SCAN+rVV10 single point (74 atoms, 54 k-points): 74 s on 16 vCPUs (Intel Xeon).", "Together these used 26 vCPU-minutes."]}}